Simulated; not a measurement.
{"formula": "ZnMnN", "space_group": "Cm", "property": "magnetocrystalline anisotropy and orbital moments", "method": {"name": "r²SCAN with spin–orbit coupling, in the projected form, by second variation, summed by tetrahedra", "program": "dft", "known_error": "On 20 ferromagnetic metals in our tests, given their measured structures and orders, it had the measured easy direction for 16 and the anisotropy constant within a factor of two for 10, but another order can reverse its sign. r²SCAN has no unique form for spins that can tilt. On 60 random magnets with small cells, in the DFT code but with smearing, older PAW data and coarser k-meshes, the spin–orbit part in its multicollinear form, which we trust less, differed from the projected form's by a median of 21%, and had the other sign for 6. In the projected form, second variation came within 10% of self-consistent runs for 56 of the 58 of those that had both."}, "notes": ["These values belong to the calculated collinear order, which may well not be the real one, and another order would have others.", "The remaining notes are on the crystal's structure and ground state.", "r²SCAN can give a metal moments that are too large, or that the real one lacks, and can choose the wrong order."], "values": {"anisotropy_constant_MJ_per_m3": 0.53, "anisotropy_energy_meV_per_magnetic_atom": 0.12, "easy_axis": "[0.58 0 1]", "hard_axis": "[1 0 −0.29]", "direction_is_clear_of_the_k_point_error": true, "orbital_moments_μB": {"spins along [0.58 0 1]": {"Mn": -0.004}, "spins along b": {"Mn": 0.001}}}, "structure": {"cell": {"a": 4.97, "b": 2.889, "c": 5.18, "beta": 107.55}, "sites": [["Zn", "2a", 0, 0, 0], ["Mn", "2a", 0.4669, 0, 0.4251], ["N", "2a", 0.8639, 0, 0.6061]], "relaxed_in": "r²SCAN", "starting_structure": "a calculated one from the Alexandria database"}, "ground_state": {"method": "r²SCAN", "program": "dft", "energy_above_hull_meV_per_atom": 132, "magnetic_order": "antiferromagnetic"}, "notes_on_the_results": {"notes": ["In the calculated order, spins are opposed in 2/3 of the Mn–Mn pairs at 2.88 Å. The real crystal's pattern can be another.", "Spin–orbit coupling is added to the collinear state by second variation. In r²SCAN the spin moments within atomic spheres are Mn ±2.48, N ±0.06 μB.", "The easiest direction is [0.58 0 1]. Spins along b cost 0.117 meV per magnetic atom more, and along [1 0 −0.29], the hardest, 0.138. The barrier between the first two is K = 0.53 MJ/m³, to within about 0.01 from the k-points and how they are summed.", "In meV per magnetic atom, the energy along b less that along [0.58 0 1] is made of +0.139 from spin–orbit coupling in second variation with smearing, +0.001 from removing the smearing and −0.022 from the dipolar fields between the atoms (without a sample's shape). Half the change in each element's spin–orbit energy is Zn +0.014, Mn +0.125, N +0.001. That splits what two elements cause together equally between them, and would add up to the first part if second order were exact.", "Orbital moments are means over a site's atoms, projected on orthogonalised (Löwdin) atomic orbitals, in second variation, and positive where parallel to the atom's spin.", "The dipolar part is summed over the spin density of the run without spin–orbit coupling. It leaves out each atom's field on itself, taking an atom to be all the points that lie nearest to it. With touching spheres as the atoms, it would be −0.016 meV per magnetic atom, in place of −0.022.", "In its projected form, r²SCAN sees the spin density only along the direction that is being tested, so a tilt of the spins away from that direction has no exchange field.", "The finest k-mesh has 4,704 points. The directions' energies are summed on it by tetrahedra, which have no smearing but converge more slowly with the k-mesh. The density, the spin and orbital moments and the elements' shares have a Gaussian smearing of 0.1 eV. The PAW data and the cutoff, of 561 eV, are the defaults of the DFT code.", "The anisotropy is for 0 K, and includes the dipolar energy. We haven't tested the orbital moments against measurements. The anisotropy belongs to the distorted crystal, and can be quite different in space group P3m1, with which the relaxation began.", "The remaining notes are on the crystal's structure and ground state.", "The crystal's relaxation began in space group P3m1 with 3 atoms in the primitive cell, and didn't keep that symmetry."]}, "run_times": {"this_property": ["r²SCAN single point (6 atoms, 588 k-points, spin-polarised): 23 s on 4 vCPUs (Intel Xeon).", "NumPy and SciPy, dipolar sum over the spin density: 2 s on 4 vCPUs (Intel Xeon).", "r²SCAN single point with force-theorem magnetic anisotropy, continued from the converged state (6 atoms, 588 k-points, 4,704-point k-mesh for the non-self-consistent bands, spin-polarised): 6.1 min on 4 vCPUs (Intel Xeon).", "Together these used 26 vCPU-minutes."]}}